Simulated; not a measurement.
{"formula": "Na2InAcF8", "space_group": "P2/m", "property": "Bader charges", "method": {"name": "r²SCAN, with Bader's analysis of the density", "program": "our DFT code", "known_error": "In our tests on over 100 crystals, our DFT code's and VASP's mean charges of an element differed by 0.01 e in the median, and by about 0.3 e at most, in perchlorates, where our DFT code's match a calculation with all the electrons."}, "notes": ["A Bader charge is not an oxidation state: in a salt it's usually smaller, and in an alloy it also counts how the atoms share the space.", "Our own script averages the atoms' charges, and gives any maximum of the density on a bond between two like atoms of a non-metal or metalloid to those atoms.", "The values leave out spin–orbit coupling.", "The remaining notes are on the crystal's structure and ground state.", "The gap of a halide in r²SCAN is typically 25 to 35% too narrow, by our tests."], "values": {"mean_charges_e": {"Na": 0.91, "In": 2.21, "Ac": 2.47, "F": -0.81}, "mean_basin_volumes_Å3": {"Na": 8.5, "In": 11.3, "Ac": 21.0, "F": 15.2}}, "structure": {"cell": {"a": 4.056, "b": 7.709, "c": 5.505, "beta": 92.3}, "sites": [["Na", "2i", 0, 0.2233, 0], ["In", "1g", 0.5, 0, 0.5], ["Ac", "1h", 0.5, 0.5, 0.5], ["F", "2m", 0.062, 0, 0.2795], ["F", "2n", 0.0026, 0.5, 0.7567], ["F", "4o", 0.4497, 0.2217, 0.7342]], "relaxed_in": "r²SCAN", "starting_structure": "a calculated one from the Alexandria database"}, "ground_state": {"method": "r²SCAN", "program": "our DFT code", "energy_above_hull_meV_per_atom": 71, "magnetic_order": "none"}, "run_times": {"this_property": ["Our DFT code, r²SCAN single point with Bader charges (12 atoms, 216 k-points): 38 s on 4 vCPUs (Intel Xeon)."]}}